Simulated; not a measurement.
{"formula": "SrS3", "space_group": "Aea2", "property": "point defect", "of": {"defect": "P on S's site", "site": ["S", "4a", 0, 0, 0.4635]}, "method": {"name": "HSE06 supercell at one k-point, with the atoms held where r²SCAN+rVV10 left them after a search in PBEsol, and corrected for its size", "program": "VASP 6.6.1, with our DFT code for the band gap and the permittivities, and pydefect 0.10.1 for the correction"}, "notes": ["Only the nearest neighbours are listed, so longer bonds may be left out.", "The remaining notes are on the crystal's structure and ground state.", "A real form can lie above another if it is made at high pressure or temperature. DFT can also misrank two forms, as r²SCAN puts rutile above anatase, and hcp Co above bcc.", "The gap in r²SCAN+rVV10 is typically 20 to 30% too narrow, by our tests."], "caution": "Some of these results are doubtful; see the notes after them.", "values": {"host_band_gap_eV": 2.02, "stable_charges": [0, -1], "transition_levels": [{"charges": "0/-1", "above_valence_band_eV": 1.0, "below_conduction_band_eV": 1.02}]}, "structure": {"cell": {"a": 6.825, "b": 8.121, "c": 7.088}, "sites": [["Sr", "4a", 0, 0, 0], ["S", "4a", 0, 0, 0.4635], ["S", "8b", 0.1394, 0.1673, 0.6405]], "relaxed_in": "r²SCAN+rVV10", "starting_structure": "a calculated one from the Materials Project"}, "ground_state": {"method": "r²SCAN+rVV10", "program": "our DFT code", "energy_above_hull_meV_per_atom": 22, "magnetic_order": "none"}, "notes_on_the_results": {"notes": ["Charges from +1 to −1 were calculated, in a supercell of 48 atoms whose images lie 10.6 Å apart. There, at one mean-value k-point, away from Γ, VASP relaxed ten defect structures with PBEsol, and then, with r²SCAN+rVV10, the best at each charge that the defect held. A relaxation stops, often at its first step in the second functional, once it is predicted to gain under 4 meV more in the first or 8 meV in the second, and that gain is counted. One that runs out of steps may have up to 50 meV left. The size correction (after Kumagai and Oba) uses a static permittivity of 8.0 to 15.8 by axis. Of two sites it is on the one that is lowest at a charge of −1, by 1.40 eV in PBEsol. Its other charges were started only there, and on another site its levels may differ.", "VASP then ran HSE06 on three of the defect's structures and on the perfect cell, with the atoms held. Those are the states that were stable in r²SCAN or might become so, and the hybrid hasn't tested any other charge. The valence-band top is the perfect cell's highest level, moved by r²SCAN's step from its k-point to the true top, and the gap of 2.0 eV is HSE06's by our DFT code.", "As the Fermi level rises through the gap, the defect's charge goes from 0 to −1. (0/−1) lies 1.00 eV above the valence-band top and 1.02 eV below the conduction-band bottom. No positive state was found to be stable in the gap (though the crossing (+1/0) lies only 0.09 eV inside the valence band).", "Counting from the valence-band top, the study from r²SCAN+rVV10's energies, in the same gap, has (+1/0) at 0.14 eV; (0/−1) at 0.99 eV.", "At a charge of −1, it has 2 S at 2.13 Å, where S had 2 S at 2.08 Å. At a charge of 0, with one unpaired electron and 56% of the atoms' spin on one P, it has 2 S at 2.08 Å, where S had 2 S at 2.08 Å.", "At a charge of +1, HSE06 leaves a force of 0.9 eV/Å, net of any in the perfect cell, on an atom of a localised state that misses being stable by 0.09 eV, so that state might gain up to some tenths of an eV by relaxing.", "The remaining notes are on the crystal's structure and ground state.", "Another structure of this formula, one built by analogy with a form of BaS₃, in space group P-42_1m, lies 10 meV per atom below the crystal."], "on_the_method": {"known_error": "Only two deep acceptors' levels were checked, which were 0.06 and 0.13 eV deeper than measured."}}, "run_times": {"this_property": ["Our DFT code, r²SCAN single point, 2 runs (8 atoms): 5 s (60 k-points) and 8 s (192 k-points) on 4 vCPUs.", "Our DFT code, r²SCAN single point with band energies (8 atoms, 60 k-points, bands at 79 k-points): 7 s on 16 vCPUs (Intel Xeon).", "Our DFT code, r²SCAN single point with band energies (8 atoms, 60 k-points, bands at 15 k-points): 7 s on 4 vCPUs (AMD EPYC 9R45).", "Our DFT code, HSE06 single point with band energies (8 atoms, 108 k-points, bands at 2 k-points): 58 s on 16 vCPUs (AMD EPYC).", "Our DFT code, r²SCAN single point with band energies (8 atoms, 108 k-points, bands at 4 k-points): 9 s on 4 vCPUs (AMD EPYC).", "Our DFT code, r²SCAN DFPT Γ-point phonons, permittivity and Born charges with their ground state (8 atoms, 128 k-points, further k-points of its own for the field's response): 31 s on 16 vCPUs (AMD EPYC).", "Our DFT code, r²SCAN DFPT Γ-point phonons with their ground state (8 atoms, 500 k-points): 40 s on 16 vCPUs (AMD EPYC).", "pydefect, finite-size charge corrections, 11 runs: 2 to 3 s each on 4 vCPUs, summing to 24 s.", "Its runs, timed or not, include those on the perfect crystal, and the semilocal search for the defect's structures."]}}